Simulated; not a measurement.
{"formula": "NaO2", "space_group": "Pbca", "property": "electric field gradients and quadrupole couplings", "method": {"name": "r²SCAN", "program": "dft", "known_error": "In our tests on 74 crystals, none a known magnet or with a U, 83 quadrupole couplings lay typically 10% from the measured ones, but small ones can be far off, and in four salts with nearly degenerate d orbitals Fe's Mössbauer splittings were mostly 1.6 to 3 times too large."}, "notes": ["The gradients are for atoms at rest. Vzz is the tensor's principal value of largest size. A coupling is the size of eQVzz/h, for the isotope's tabulated quadrupole moment Q (Stone, IAEA, INDC(NDS)-0833, 2021).", "The gradients are those of the magnetic state, whose order, uneven filling of the orbitals or slight distortion can give a site a gradient or an asymmetry that the structure's symmetry forbids. Where it makes a site's atoms differ, the largest is given. An NQR line leaves out the hyperfine field of that order, which would split it.", "The remaining notes are on the crystal's structure and ground state.", "The crystal's structure is within 0.1 Å of space group Cmce.", "Where the moments lie on non-metals, the gap in r²SCAN can be far narrower than a hybrid functional's.", "r²SCAN can choose the wrong magnetic order, or give one to a crystal that really has none."], "caution": "Some of these results are doubtful; see the notes after them.", "values": {"sites": {"Na": {"Vzz_1e21_V_per_m2": 0.65, "asymmetry": 0.99, "isotope": "23Na", "quadrupole_coupling_size_MHz": 1.63, "highest_NQR_line_MHz": 0.938}, "O": {"Vzz_1e21_V_per_m2": 23.4, "asymmetry": 1.0, "isotope": "17O", "quadrupole_coupling_size_MHz": 14.5, "highest_NQR_line_MHz": 3.83}}}, "structure": {"cell": {"a": 4.826, "b": 5.623, "c": 5.623}, "sites": [["Na", "4a", 0, 0, 0], ["O", "8c", 0.0039, 0.0858, 0.4177]], "relaxed_in": "r²SCAN", "starting_structure": "a calculated one from the Materials Project"}, "ground_state": {"method": "r²SCAN", "program": "dft", "energy_above_hull_meV_per_atom": 0, "magnetic_order": "ferromagnetic", "kind_of_order_is_decided_in_this_method": false}, "notes_on_the_results": {"notes": ["Where the asymmetry is near 1, Vzz's sign and axis say little.", "The remaining notes are on the crystal's structure and ground state.", "The crystal's relaxation moved far from the starting structure.", "The crystal's relaxation began in space group Pa-3 with 12 atoms in the primitive cell, and didn't keep that symmetry.", "The magnetic order is undecided, since an order that lay near or below parallel spins in rougher runs has no final run on this structure.", "The gap depends on the magnetic order: on the k-points of the final runs in r²SCAN, an order with opposed spins at +3.5 meV per O has a gap about 0.4 eV wider than the given order's."]}, "run_times": {"this_property": ["r²SCAN single point with electric field gradients (12 atoms, 250 k-points, spin-polarised): 5.7 min on 4 vCPUs (AMD EPYC)."]}}